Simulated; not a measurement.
{"material": "amorphous SiO₂/largely crystalline HfO₂ with an oxide layer of 50% Eu and 50% La", "family": "dipole layers between amorphous silica and largely crystalline hafnia", "design": {"dopant": "La", "codopant": "Eu", "share": 50}, "added_cations_1e14_per_cm2": {"Eu": 3.63, "La": 3.63}, "method": "Learned potentials made this structure. NEP89 quenched the two films, and PET-MAD relaxed them, and then, with every mass set to 25 u, melted the middle of the stack at 5000 K, held it at 3200 K for 4.5 ps, cooled it to 1400 K in 9 ps and then to 100 K, and relaxed it. r²SCAN in VASP at 420 eV (PAW, Γ point, dipole correction) then relaxed it for up to 12 steps, towards 0.12 eV/Å. Atoms tagged 0 stayed where the potentials put them, and those tagged 2 moved as one body. A threshold shift is the vacuum step of a blank, which is the same stack with a layer of HfO₂, less this stack's. The learned potential is poor for open 4f shells, so it melted Y in place of Eu, and only the DFT relaxation tells the two apart. There Eu is trivalent, with its 4f electrons held in the core, so their levels are left out of the gap. Our DFT code has no PAW file of Eu, Gd or Yb with 4f in the core, so VASP calculated these cells. The undoped ones are our DFT code's.", "check_against_measurements": "This method missed its check: for six elements, differences between mean shifts were 0.32 V off, where 0.25 was allowed and predicting no change gives 0.44. That supports a large change's direction, and not its size. The other quantities are unchecked. No measured shift was compared for Eu.", "limits": "There is no silicon channel, gate metal or fixed charge, and the layer was put at the interface by hand. The potentials have no explicit long-range electrostatics. PET-MAD's energies favour large dipoles more than r²SCAN's do, so it probably exaggerates differences between layers. The slab's free faces can set its gap. The melt's height is fixed by an assumed volume for each oxide, which the added thickness mostly repeats.", "note": "This is one small glass. Its step scatters from glass to glass by 0.6 to 1.2 V, depending on the layer, so only the mean of many is a prediction. A state's shares are of its weight inside VASP's PAW spheres, and another division would give other shares.", "zero_of_the_shifts": "The blank only adds HfO₂ to HfO₂, which should shift nothing, yet its vacuum step lies 0.26 ± 0.05 V from that of the stack with no layer, for an unknown cause. So the zero of these shifts is unsure by about that much, and those from the blank were mostly more negative than the measured ones.", "threshold_shift_of_all_cells_V": {"mean": -0.536, "standard_error": 0.068, "cells": 127, "mean_from_the_stack_with_no_layer": -0.275}, "r2SCAN": {"vacuum_step_hafnia_less_silica_eV": -1.116, "slab_gap_eV": 4.054, "highest_filled_state_shares": {"O": 0.85, "Si": 0.0, "Hf": 0.03, "La": 0.03, "Eu": 0.09}, "lowest_empty_state_shares": {"O": 0.2, "Si": 0.01, "Hf": 0.22, "La": 0.47, "Eu": 0.1}, "threshold_shift_V": -0.455, "largest_force_left_eV_per_angstrom": 0.175, "dopants": {"Eu": {"effective_coordination_number": 6.13, "oxygen_bond_angstrom": 2.323, "share_of_its_oxygens_on_Si": 0.21, "share_of_its_oxygens_on_Hf": 0.83}, "La": {"effective_coordination_number": 5.07, "oxygen_bond_angstrom": 2.424, "share_of_its_oxygens_on_Si": 0.61, "share_of_its_oxygens_on_Hf": 0.5}}, "Si_O_Si_bridges": 41, "oxygens_on_one_Si": 15, "O_O_bonds": 0}, "structure_from_the_learned_potentials": {"cell_angstrom": [10.5, 10.5, 29.0], "elements": "O Si Si O O Si Si O O Si O O O O O O Si Si O O O O O Si O O O O O Si O O Si Si Si O O O O O Si O Si O O Si O Si O O O O O O Si Si Si O Si O Si O O O O O Si Si Si O O O O O O O Hf O O Hf Hf O Hf O Hf O O Hf O O O Hf O O Hf O Hf O O Hf O O O O Hf O O O Hf Hf O O O Hf O Hf O Hf O O O Hf O Hf O Hf O O O Hf O O Hf O O Hf O Hf O O O Hf O O O O La Eu La Eu La O O O O O O O O Eu La Eu O O", "tags": "01110110100100100000110011110000010110001101001101000110001101001101100012212112121121211212222111121122221221122221211121122112121112212211212211111111111111111111", "positions_angstrom": [[3.617, 1.126, 7.213], [1.77, 1.111, 10.513], [0.6, 2.24, 12.828], [10.093, 0.965, 12.557], [2.63, 7.328, 5.386], [6.582, 4.76, 10.759], [4.839, 4.307, 13.377], [6.095, 4.151, 5.623], [2.304, 10.16, 15.877], [1.507, 3.139, 6.009], [9.418, 0.23, 5.84], [2.048, 8.188, 9.92], [2.141, 4.634, 5.77], [0.182, 6.115, 5.832], [6.11, 3.336, 10.067], [10.441, 2.784, 5.676], [6.279, 2.517, 5.813], [1.749, 6.162, 6.162], [7.219, 9.412, 6.692], [8.988, 1.961, 7.763], [7.621, 1.578, 12.886], [1.545, 2.34, 11.529], [2.459, 2.173, 5.112], [8.832, 9.543, 6.792], [7.007, 7.606, 13.332], [4.48, 8.536, 10.782], [8.543, 0.972, 10.347], [2.697, 8.156, 12.628], [9.32, 8.074, 6.396], [2.61, 7.685, 8.482], [4.846, 8.746, 6.153], [6.202, 2.205, 7.412], [6.778, 5.261, 6.614], [8.377, 7.985, 12.452], [9.443, 6.507, 6.768], [0.483, 0.963, 9.538], [10.357, 3.619, 13.084], [1.699, 2.822, 7.604], [9.465, 6.393, 8.399], [7.808, 2.2, 5.362], [2.907, 8.806, 11.173], [5.83, 6.18, 10.443], [3.26, 8.761, 5.929], [0.136, 5.957, 10.852], [5.09, 1.649, 5.097], [9.194, 1.832, 6.138], [3.036, 1.556, 9.652], [8.594, 0.687, 11.957], [9.324, 9.931, 8.291], [8.17, 4.998, 10.484], [3.969, 6.852, 8.795], [2.619, 8.9, 7.407], [6.53, 4.688, 8.113], [8.502, 7.506, 10.881], [10.417, 4.517, 16.56], [3.077, 2.262, 8.24], [6.088, 8.315, 7.059], [6.265, 6.781, 6.569], [9.255, 6.222, 10.088], [2.317, 10.317, 11.32], [3.602, 1.123, 5.582], [3.508, 5.093, 13.009], [8.343, 5.433, 6.269], [1.749, 6.509, 7.77], [8.241, 9.647, 12.41], [9.598, 7.435, 13.346], [5.746, 3.326, 8.49], [9.45, 0.893, 8.979], [5.136, 7.453, 9.742], [5.972, 8.356, 8.692], [3.092, 10.142, 5.079], [4.138, 3.494, 8.34], [4.482, 7.684, 15.494], [0.229, 7.859, 21.897], [0.277, 9.61, 23.852], [1.155, 0.949, 18.139], [1.643, 9.608, 22.377], [9.37, 7.784, 17.921], [9.241, 2.664, 19.815], [6.892, 2.602, 22.396], [5.548, 7.874, 19.84], [5.481, 0.856, 21.907], [3.356, 1.512, 14.806], [0.939, 5.795, 16.589], [9.484, 4.352, 23.488], [1.516, 1.671, 14.053], [8.336, 9.606, 23.917], [10.383, 4.324, 19.829], [9.352, 6.11, 19.839], [8.003, 4.351, 22.109], [1.553, 7.926, 18.264], [6.892, 6.102, 22.395], [3.079, 9.606, 23.912], [8.338, 6.106, 23.917], [1.643, 2.607, 22.375], [1.36, 9.677, 20.236], [0.127, 7.865, 19.701], [1.337, 2.568, 20.27], [6.778, 7.934, 18.265], [6.895, 9.604, 22.391], [4.486, 10.393, 14.419], [9.602, 5.159, 15.2], [5.522, 2.602, 23.868], [5.476, 4.351, 21.909], [1.642, 6.108, 22.377], [2.758, 7.859, 22.093], [4.331, 6.388, 19.384], [8.007, 7.854, 22.104], [9.482, 7.854, 23.487], [5.407, 4.538, 19.732], [1.387, 7.682, 14.817], [5.478, 7.847, 21.909], [8.337, 2.601, 23.921], [9.484, 0.855, 23.486], [5.523, 6.1, 23.868], [8.108, 9.564, 18.136], [0.226, 4.357, 21.896], [5.494, 0.671, 19.732], [9.205, 4.57, 17.742], [9.378, 9.561, 19.765], [0.279, 2.608, 23.853], [2.486, 2.572, 18.406], [6.302, 2.596, 20.037], [4.225, 4.356, 23.49], [5.521, 9.604, 23.858], [7.926, 6.193, 18.339], [7.625, 6.584, 16.218], [2.76, 0.856, 22.091], [6.753, 6.106, 20.25], [4.225, 7.855, 23.49], [1.365, 6.052, 20.213], [6.756, 9.627, 20.311], [10.403, 0.897, 19.772], [2.756, 4.36, 22.093], [0.278, 6.106, 23.854], [3.024, 8.71, 14.633], [0.231, 0.862, 21.895], [4.226, 0.854, 23.488], [9.178, 0.842, 18.0], [3.687, 1.223, 19.201], [8.009, 0.854, 22.101], [6.181, 6.816, 14.972], [3.08, 2.607, 23.904], [3.08, 6.109, 23.909], [6.564, 0.557, 18.009], [1.094, 4.081, 18.234], [8.153, 3.732, 14.1], [7.768, 2.591, 18.011], [6.852, 0.268, 14.749], [2.592, 9.797, 18.328], [0.034, 0.777, 16.025], [7.656, 2.164, 15.701], [5.737, 4.943, 14.638], [4.595, 2.752, 13.817], [6.187, 4.414, 12.32], [4.41, 9.35, 19.289], [0.026, 2.966, 16.109], [3.76, 4.04, 18.778], [3.168, 2.303, 16.534], [2.449, 5.922, 18.294], [1.154, 5.957, 12.875], [9.903, 7.333, 15.695], [6.627, 4.573, 18.163], [8.521, 9.598, 16.037]]}, "structure_after_r2SCAN": {"cell_angstrom": [10.5, 10.5, 29.0], "elements": "O Si Si O O Si Si O O Si O O O O O O Si Si O O O O O Si O O O O O Si O O Si Si Si O O O O O Si O Si O O Si O Si O O O O O O Si Si Si O Si O Si O O O O O Si Si Si O O O O O O O Hf O O Hf Hf O Hf O Hf O O Hf O O O Hf O O Hf O Hf O O Hf O O O O Hf O O O Hf Hf O O O Hf O Hf O Hf O O O Hf O Hf O Hf O O O Hf O O Hf O O Hf O Hf O O O Hf O O O O La Eu La Eu La O O O O O O O O Eu La Eu O O", "tags": "01110110100100100000110011110000010110001101001101000110001101001101100012212112121121211212222111121122221221122221211121122112121112212211212211111111111111111111", "positions_angstrom": [[3.617, 1.126, 7.213], [1.775, 1.095, 10.463], [0.519, 2.351, 12.699], [9.986, 1.064, 12.571], [2.63, 7.328, 5.386], [6.56, 4.789, 10.727], [4.756, 4.365, 13.305], [6.095, 4.151, 5.623], [2.295, 10.398, 15.651], [1.507, 3.139, 6.009], [9.418, 0.23, 5.84], [2.015, 8.208, 9.892], [2.141, 4.634, 5.77], [0.182, 6.115, 5.832], [6.111, 3.346, 10.062], [10.441, 2.784, 5.676], [6.279, 2.517, 5.813], [1.749, 6.162, 6.162], [7.219, 9.412, 6.692], [8.988, 1.961, 7.763], [7.49, 1.658, 12.702], [1.458, 2.361, 11.398], [2.459, 2.173, 5.112], [8.832, 9.543, 6.792], [6.925, 7.645, 13.166], [4.455, 8.572, 10.751], [8.567, 1.057, 10.28], [2.69, 8.123, 12.572], [9.32, 8.074, 6.396], [2.61, 7.685, 8.482], [4.846, 8.746, 6.153], [6.202, 2.205, 7.412], [6.778, 5.261, 6.614], [8.299, 8.065, 12.312], [9.443, 6.507, 6.768], [0.524, 0.907, 9.459], [10.302, 3.75, 12.892], [1.699, 2.822, 7.604], [9.465, 6.393, 8.399], [7.808, 2.2, 5.362], [2.879, 8.809, 11.139], [5.817, 6.205, 10.421], [3.26, 8.761, 5.929], [0.104, 6.014, 10.854], [5.09, 1.649, 5.097], [9.194, 1.832, 6.138], [3.07, 1.536, 9.644], [8.523, 0.76, 11.873], [9.324, 9.931, 8.291], [8.15, 5.031, 10.488], [3.969, 6.852, 8.795], [2.619, 8.9, 7.407], [6.53, 4.688, 8.113], [8.439, 7.561, 10.756], [10.332, 4.608, 16.241], [3.077, 2.262, 8.24], [6.088, 8.315, 7.059], [6.265, 6.781, 6.569], [9.237, 6.254, 10.07], [2.297, 10.323, 11.323], [3.602, 1.123, 5.582], [3.417, 5.138, 12.938], [8.343, 5.433, 6.269], [1.749, 6.509, 7.77], [8.154, 9.719, 12.271], [9.552, 7.583, 13.187], [5.746, 3.326, 8.49], [9.479, 0.898, 8.948], [5.126, 7.475, 9.739], [5.972, 8.356, 8.692], [3.092, 10.142, 5.079], [4.138, 3.494, 8.34], [4.355, 7.778, 15.424], [0.152, 7.999, 21.559], [0.201, 9.75, 23.514], [1.075, 1.108, 17.847], [1.567, 9.748, 22.039], [9.222, 7.92, 17.737], [9.223, 2.826, 19.485], [6.816, 2.741, 22.058], [5.454, 8.011, 19.527], [5.404, 0.996, 21.569], [3.274, 1.604, 14.649], [1.008, 5.728, 15.957], [9.408, 4.492, 23.15], [1.457, 1.875, 13.932], [8.26, 9.746, 23.58], [10.336, 4.504, 19.492], [9.262, 6.249, 19.621], [7.927, 4.491, 21.771], [1.367, 8.031, 17.886], [6.816, 6.242, 22.057], [3.002, 9.746, 23.574], [8.262, 6.246, 23.579], [1.567, 2.747, 22.037], [1.29, 9.789, 19.921], [0.037, 7.984, 19.412], [1.273, 2.732, 19.951], [6.673, 8.08, 17.978], [6.819, 9.743, 22.053], [4.398, 10.464, 14.184], [9.411, 5.294, 14.965], [5.446, 2.742, 23.53], [5.4, 4.491, 21.571], [1.566, 6.248, 22.039], [2.682, 7.998, 21.755], [4.321, 6.537, 18.92], [7.93, 7.993, 21.766], [9.406, 7.994, 23.149], [5.327, 4.675, 19.419], [1.272, 8.046, 14.746], [5.402, 7.987, 21.571], [8.26, 2.741, 23.583], [9.408, 0.995, 23.148], [5.446, 6.24, 23.53], [8.005, 9.692, 17.954], [0.15, 4.497, 21.558], [5.419, 0.82, 19.428], [9.192, 4.852, 17.488], [9.323, 9.698, 19.528], [0.203, 2.747, 23.515], [2.405, 2.715, 18.148], [6.24, 2.741, 19.735], [4.149, 4.495, 23.152], [5.445, 9.744, 23.52], [7.824, 6.339, 18.108], [7.477, 6.726, 16.014], [2.684, 0.996, 21.753], [6.659, 6.253, 19.953], [4.149, 7.994, 23.152], [1.304, 6.178, 19.85], [6.72, 9.771, 19.968], [10.329, 1.04, 19.465], [2.68, 4.5, 21.756], [0.202, 6.246, 23.516], [2.991, 8.856, 14.477], [0.155, 1.001, 21.558], [4.15, 0.994, 23.15], [9.102, 0.918, 17.756], [3.641, 1.371, 18.858], [7.933, 0.994, 21.763], [6.044, 6.918, 14.806], [3.003, 2.747, 23.566], [3.003, 6.249, 23.571], [6.467, 0.665, 17.708], [0.994, 4.219, 17.828], [8.073, 3.803, 13.892], [7.71, 2.728, 17.682], [6.72, 0.358, 14.554], [2.535, 9.908, 18.012], [-0.086, 0.826, 15.753], [7.505, 2.244, 15.442], [5.602, 5.04, 14.574], [4.555, 2.794, 13.671], [6.123, 4.485, 12.279], [4.311, 9.521, 19.16], [-0.315, 3.032, 15.858], [3.627, 4.176, 18.618], [3.151, 2.531, 16.3], [2.417, 6.06, 17.807], [1.091, 6.013, 12.906], [9.762, 7.512, 15.498], [6.545, 4.727, 17.87], [8.459, 9.699, 15.815]]}, "run_times": ["melt and quench of 2 cells with the learned potential PET-MAD, 64 runs (164 atoms): 2,066 to 4,894 s each on 4 vCPUs (AMD EPYC, Intel Xeon).", "r²SCAN relaxation in VASP, 127 runs (164 atoms): 2,316 to 6,812 s each on 16 vCPUs (AMD EPYC, Intel Xeon).", "HSE06 single point in VASP, 4 runs (164 atoms): 1,960 to 2,099 s each on 16 vCPUs (AMD EPYC)."]}